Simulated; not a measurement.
{"formula": "ScPdGa", "space_group": "Pnma", "property": "vacancy", "of": {"defect": "Ga vacancy", "charge": 0}, "method": {"name": "r²SCAN supercell, relaxed in a fixed cell", "program": "dft", "known_error": "In 25 pure metals the vacancy's energy was 0.3 eV from the measured one on average and up to 1.1 eV off; no alloy or metallic compound was checked, and of magnetic compounds only two oxides, whose O vacancies were 0.3 and 0.9 eV too high."}, "notes": ["It is in a supercell of 48 atoms that repeats every 9.8 Å.", "In the compound the chemical potential of Ga is at most its element's, and wherever it is lower, the vacancy costs less by as much."], "caution": "Some of these results are doubtful; see the notes after them.", "structure": {"cell": {"a": 6.279, "b": 4.373, "c": 7.534}, "sites": [["Sc", "4c", -0.0088, 0.25, 0.2172], ["Pd", "4c", 0.23, 0.25, 0.5877], ["Ga", "4c", 0.299, 0.25, 0.9189]], "relaxed_in": "r²SCAN", "starting_structure": "a calculated one from the Materials Project"}, "values": {"formation_energy_with_its_atom_put_in_its_element_eV": 2.09, "the_same_with_no_atom_moved_eV": 2.44, "element_as": "α-Ga (space group Cmce)", "change_of_net_moment_muB": 0.0}, "ground_state": {"method": "r²SCAN", "program": "dft", "energy_above_hull_meV_per_atom": 0, "magnetic_order": "none"}, "notes_on_the_results": {"notes": ["Relaxing moves the nearest atoms: 4 Pd by 0.10 to 0.87 Å inwards; 6 Sc by between 0.09 Å inwards and 0.10 Å outwards. The distances that shorten by 0.4 Å or more, to under 3.6 Å, are 1 Pd–Pd from 3.98 to 3.02 Å, 2 Pd–Pd from 3.86 to 3.07 Å and 1 Ga–Pd from 3.57 to 3.14 Å.", "One Pd lies 6.6 Å away, about as far as the supercell reaches, yet its bond to one Sc, which is 4.9 Å from the defect, goes from 2.97 to 2.85 Å. So the distortion may be that of the defect and its copies together, and a lone one's may differ. A learned potential (PET-OMat) gave DFT its first guess, and found no other low minimum by pushing the atoms around this vacancy. From the undistorted crystal, DFT reached the same energy.", "The remaining notes are on the crystal's structure and ground state.", "Learned potentials relaxed some other structures of this formula and put them higher, and DFT didn't calculate them, so one may still be lower."]}, "run_times": {"this_property": ["The learned potential PET-OMat, relaxations of a supercell with a vacancy (47 atoms, 1 defect position): 24 s on 16 vCPUs (Intel Xeon).", "r²SCAN relaxation in a fixed cell, 3 runs (3×3×3 k-mesh): from 2.4 min (48 atoms, 5 steps) to 3.5 min (47 atoms, 8 steps) on 4 vCPUs, summing to 8.7 min.", "r²SCAN single point, 6 runs: from 10 s (12 atoms, 108 k-points) to 4.2 min (47 atoms, 3×3×3 k-mesh, spin-polarised) on 4 vCPUs (Intel Xeon 6975P-C), summing to 14 min.", "r²SCAN single point, 2 runs (47 atoms): 63 s (3×3×3 k-mesh, spin-polarised) and 2.2 min (192 k-points) on 16 vCPUs (AMD EPYC).", "Together these used 2.5 vCPU-hours.", "Its runs, timed or not, include those on the perfect crystal, but not any shared ones behind its element's energy."]}}